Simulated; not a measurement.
{"material": "amorphous Sn₅₆Mg₂₃Zn₁₆W₅ oxide", "nominal_atomic_percent": {"Mg": 8.65, "O": 62.41, "Sn": 21.05, "W": 1.88, "Zn": 6.02}, "how_its_cells_were_made": "The learned potential PET-MAD-S 1.6 cooled 6 melts of about 100 atoms (starting temperature 3200 to 4100 K) at 70 to 89 K/ps, with its pressure corrected to DFT's, to 45% of their starting temperature, and then to 300 K in a few ps. VASP, in r²SCAN+rVV10 without spin, then relaxed each glass's atoms and volume at 0 K. Springs kept the hot anions from pairing. So fast a quench leaves more disorder than a real glass has, and the composition may really crystallise or unmix.", "cell": "Number 3 of 6. One cell's values scatter about the glass's.", "atoms_in_the_cell": {"Mg": 9, "O": 63, "Sn": 21, "W": 2, "Zn": 6}, "structure": {"method": "A learned potential's quench, last relaxed in r²SCAN+rVV10 by our DFT code.", "cubic_cell_side_angstrom": 10.752, "positions_angstrom": {"Mg": [[4.04, 6.04, 9.28], [3.51, 0.28, 5.52], [3.4, 5.38, 4.82], [3.54, 7.84, 1.77], [2.49, 0.12, 2.36], [10.5, 9.75, 2.47], [7.09, 3.07, 1.57], [1.41, 5.22, 2.47], [8.5, 2.75, 6.47]], "O": [[9.88, 0.18, 4.09], [7.73, 4.05, 10.37], [7.0, 4.1, 6.09], [1.16, 2.98, 10.5], [1.57, 8.91, 9.83], [4.12, 9.71, 2.29], [10.21, 1.75, 7.01], [1.46, 3.19, 2.41], [7.08, 4.97, 2.19], [10.2, 5.53, 0.46], [5.02, 7.1, 2.89], [0.22, 7.25, 3.96], [2.95, 5.73, 6.91], [10.09, 8.73, 5.65], [3.44, 10.59, 7.43], [5.19, 6.29, 5.6], [1.39, 0.67, 9.09], [7.7, 1.98, 4.73], [9.01, 2.42, 2.05], [2.96, 1.17, 3.93], [1.4, 10.29, 5.83], [5.37, 1.05, 5.94], [10.17, 4.22, 8.49], [6.28, 9.24, 0.64], [9.83, 3.78, 5.48], [4.0, 3.5, 5.34], [0.01, 6.25, 6.44], [8.58, 6.17, 4.88], [4.11, 10.22, 10.28], [7.07, 9.86, 4.13], [9.68, 1.38, 9.85], [4.53, 6.79, 0.29], [10.11, 5.05, 2.97], [10.46, 6.87, 8.94], [2.79, 7.4, 4.65], [8.81, 10.39, 1.72], [1.39, 4.96, 4.54], [1.49, 9.43, 3.39], [4.98, 3.91, 0.38], [6.22, 10.22, 8.19], [0.71, 0.38, 1.26], [3.44, 4.88, 2.75], [8.63, 9.73, 9.76], [10.34, 8.63, 0.68], [8.1, 6.33, 7.93], [3.63, 1.59, 1.34], [6.23, 1.3, 10.16], [1.83, 6.94, 1.56], [5.44, 3.24, 3.14], [5.23, 4.8, 8.3], [7.96, 6.85, 0.1], [10.48, 9.69, 8.0], [7.35, 8.16, 6.21], [7.33, 2.37, 8.08], [1.81, 3.51, 7.71], [1.97, 8.12, 6.82], [8.51, 7.81, 2.58], [6.53, 1.21, 2.12], [4.5, 7.74, 8.39], [4.17, 2.47, 8.9], [4.68, 9.21, 5.48], [8.25, 0.09, 6.83], [2.09, 5.86, 9.58]], "Sn": [[8.94, 5.48, 9.54], [8.74, 5.96, 1.86], [8.14, 0.76, 3.23], [10.69, 10.28, 10.16], [7.89, 0.62, 8.88], [1.76, 9.74, 7.97], [6.09, 3.41, 9.38], [6.5, 10.05, 6.13], [4.67, 0.56, 8.75], [7.04, 6.08, 6.27], [3.42, 2.85, 3.07], [0.4, 2.41, 8.65], [5.22, 0.2, 1.08], [0.85, 7.13, 10.63], [1.12, 5.42, 7.89], [5.89, 2.81, 5.04], [0.07, 2.32, 1.3], [10.15, 10.75, 6.09], [3.95, 7.56, 6.53], [8.19, 8.77, 0.75], [5.17, 5.48, 1.74]], "W": [[10.37, 5.28, 4.85], [1.25, 8.39, 4.85]], "Zn": [[5.43, 8.8, 3.59], [3.73, 3.84, 7.27], [3.14, 2.82, 10.63], [5.18, 8.45, 10.01], [8.46, 8.18, 4.51], [9.52, 7.84, 7.44]]}}, "density": {"method": "The volume that VASP's r²SCAN+rVV10 gave after the learned potential's quench.", "known_error": "It was 4% from the measured density (root mean square) in 45 oxide glasses and dense films.", "g_per_cm3": 5.98}, "thermal_conductivity": {"method": "Calculated by the harmonic theory of Allen and Feldman, in r²SCAN+rVV10 without spin, by our plane-wave PAW DFT code. That relaxed the cell's atoms again at its volume, to 0.003 eV/Å, and found its force constants by perturbation theory, at 500 eV and Γ. They were interpolated to 4×4×4 wavevectors, with the long-ranged forces of the Born charges. A mode's diffusivity sums its couplings to the others by the heat flux, and we gave that sum's delta function a Gaussian's standard deviation of 1.1 meV, which is four spacings of the lower half of the modes. The modes have Bose–Einstein statistics, and the structure is frozen at every temperature. Anharmonicity, the long free paths of sound waves, any electrons' heat and a film's interfaces are left out.", "known_error": "It usually reads low, and it failed its check on films. For about 55 bulk oxide glasses at room temperature, it gave a median 0.8 of the measured value, and 0.65 to 1.1 for eight in ten. About a quarter of those were measured as diffusivities, which we multiplied by our own heat capacities. For 19 oxide and nitride films the median was 0.8 too, but that range was 0.5 to 1.6, and it predicted the changes between one laboratory's films no better than assuming none. In–Zn and In–Ga–Zn oxides read 0.45 to 0.75, and no oxide of Hf or Zr could be checked. Other temperatures are nearly unchecked, and the cold values can be much lower still, as Si₃N₄'s was at 100 K.", "at_300_k_w_per_m_k": 0.828, "along_x_y_and_z_at_300_k_w_per_m_k": [0.815, 0.862, 0.806], "by_temperature_w_per_m_k": {"100 K": 0.433, "150 K": 0.589, "200 K": 0.699, "250 K": 0.775, "300 K": 0.828, "400 K": 0.893, "500 K": 0.928, "600 K": 0.949}}, "dielectric_response": {"method": "Perturbation theory in r²SCAN+rVV10 by our DFT code, on a shifted 2×2×2 mesh, with the ions' part from the harmonic modes at Γ. One soft mode can dominate that part in a cell.", "known_error": "These weren't themselves checked against measurements. In 356 oxide cells both constants were a median 2% above those of a method in VASP, whose static constant erred by about 25% against measured oxides. That one was 1.6 to 1.8 times too high for five of nine films with much La or Zr, and only 0.4 to 0.6 of the four highest measured constants, those of Nb₂O₅, SrTa₂O₆, LaLuO₃ and a bismuth borate.", "electronic_dielectric_constant": 3.97, "static_dielectric_constant": 14.7, "mean_born_charges_e": {"Mg": 2.2, "O": -2.04, "Sn": 3.99, "W": 5.55, "Zn": 2.25}}, "run_times": ["r²SCAN+rVV10 relaxation, perturbation theory with a field and Allen–Feldman sums in our DFT code (101 atoms): 620 s on 16 vCPUs (AMD EPYC)."]}